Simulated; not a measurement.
{"formula": "NaLiTiS3", "space_group": "P2_1/m", "property": "refractive index and optical absorption", "method": {"name": "r²SCAN by independent particles, moved to HSE06's gap, without excitons, local fields, phonons or spin–orbit coupling", "program": "dft", "known_error": "In our tests on 54 crystals with direct gaps over 1.2 eV, it missed the refractive index measured below the gap by 3% on average, while Abbe numbers were about a quarter too high, and absorption near the edge was often only half the measured."}, "notes": ["The onsets share the error of HSE06's gap. In our tests on 150 semiconductors to which it gave 1 to 4 eV, HSE06 missed the measured gap by 0.3 eV on average, and was up to about 1 eV too narrow in ionic ones.", "Coordinates of k are in the reciprocal axes of the conventional cell."], "caution": "Some of these results are doubtful; see the notes after them.", "values": {"refractive_index_at_long_wavelengths": 2.65, "electronic_permittivity": 7.05, "refractive_index_at_589_nm": 3.4, "refractive_index_at_589_nm_by_polarisation": {"at 23° from a": 2.85, "at 23° from c": 3.11, "along b": 4.25}, "birefringence_at_long_wavelengths": 0.384, "birefringence_at_589_nm": 1.398, "abbe_number": null, "onset_of_direct_absorption_at_1_per_μm_eV": 1.87, "onset_above_band_gap_eV": 0.17, "onset_of_direct_absorption_at_10_per_μm_eV": 2.1, "direct_absorption_at_589_nm_per_μm": 10, "efficiency_of_an_ideal_solar_cell_0.5_μm_thick_by_direct_absorption_percent": 22.5}, "structure": {"cell": {"a": 6.896, "b": 3.554, "c": 9.013, "beta": 89.34}, "sites": [["Na", "2e", 0.075, 0.25, 0.334], ["Li", "2e", 0.7121, 0.25, 0.0143], ["Ti", "2e", 0.3992, 0.25, 0.6861], ["S", "2e", 0.1356, 0.25, 0.834], ["S", "2e", 0.4253, 0.25, 0.1845], ["S", "2e", 0.7059, 0.25, 0.4861]], "relaxed_in": "r²SCAN", "starting_structure": "a calculated one from the Alexandria database"}, "ground_state": {"method": "r²SCAN", "program": "dft", "energy_above_hull_meV_per_atom": 17, "magnetic_order": "none"}, "notes_on_the_results": {"notes": ["Every transition is moved up by 0.67 eV, which makes the least direct gap 1.84 eV, as in HSE06. The band gap in HSE06 is 1.70 eV, and without phonons nothing is absorbed between the two.", "The transition across r²SCAN's least direct gap, at a point near k = (0, 0.09, 0), is weak: its Kane energy 2|p|²/m is 0.25 eV, as a mean over polarisations. The first transition at that point whose mean Kane energy is 1 eV or more lies 2.67 eV higher.", "Some polarisation reaches 1 per μm at 1.84 eV, and at 2.17 eV all of them do, a spread of 0.32 eV. The first polarisation lies along b and the last at 15° from a, 90° apart.", "Up to 9 eV, the mean ε₂, smoothed by 0.1 eV, has peaks of 3.5 at 2.2 eV, 8.1 at 3.6 eV and 8.3 at 4.9 eV.", "Light of 589 nm lies above the direct gap, so the index there is the real part of a complex one, which we haven't tested and which can change fast with the wavelength. The mean index rises by 0.0191 from 656 to 486 nm, for an Abbe number of 125.3, which doesn't count, since the crystal absorbs at or near those wavelengths.", "The mean indices, the absorption, its onsets and the efficiency are from n and k averaged over the three principal polarisations, whose permittivities are the eigenvalues of the complex tensor. The electronic permittivity is the mean of those eigenvalues in the static limit, and so needn't be the mean index squared. At 589 nm the three polarisations have indices of 2.87, 3.09 and 4.25, and coefficients 4πk/λ of 1.5, 3.3 and 26 per μm. The principal polarisations aren't all linear here, so their indices differ from those of linear ones, which give the birefringence. The onsets that are given for single polarisations are for linear ones, which needn't be these. Where the polarisations differ much, a real film or powder can be far from their mean, depending on its grains' size and orientation.", "Sunlight (AM1.5G) offers 22.5 mA/cm² above the band gap of 1.70 eV, of which a film 500 nm thick on a mirror, with no reflection at its front, absorbs 17.5 by direct transitions. With only the radiative loss of a perfect absorber with that gap, a film's efficiency would be 22.5%.", "The remaining notes are on the crystal's structure and ground state.", "At its size, the gap in r²SCAN is typically 20 to 40% too narrow, by our tests, and can be under half the real one."]}, "run_times": {"this_property": ["HSE06 single point with band energies (12 atoms, 72 k-points, bands at 6 k-points): 29 s on 16 vCPUs (Intel Xeon).", "r²SCAN single point with independent-particle optics (12 atoms, 72 k-points, 96 bands, k·p interpolation between the k-points): 74 s on 4 vCPUs (Intel Xeon).", "r²SCAN single point with independent-particle optics (12 atoms, 72 k-points, 1 k-point for the optics, 27 empty bands): 11 s on 4 vCPUs (AMD EPYC).", "Together these used 13 vCPU-minutes."]}}